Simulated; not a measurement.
{"step": "Ru(C2H5)Cp(CO)2* → Ru(C2H5)(CO)2* + (Cp)*", "covered_by": "C2H5*, 5 in the cell, or 3.1 a nm²", "abbreviations": {"Cp": "cyclopentadienyl, C5H5"}, "face": "Ru(0001)", "about": "Part of a network of reactions for the thermal atomic layer deposition of Ru on itself. The slab was cut from the crystal at rev-vdW-DF2's lattice (a = 2.711, c = 4.276 Å), and is 6.4 Å thick, with its lowest 50% of atoms held. In rev-vdW-DF2's tests of this slab with Cl, CO and an adatom, a finer k-mesh than the energies' moved an energy of adsorption by up to 0.01 eV (0.5%), a wider cell (where the site was the same) by 0.01 eV (0.6%), and more held layers by 0.07 eV (3.3%), where the percentages are of those energies' mean size.", "method": "Plane-wave PAW DFT in our DFT code. rev-vdW-DF2 made the structures and vibrations, from starts that learned potentials proposed, and r²SCAN+rVV10, optB88-vdW and RPBE are single points on those structures. optB88-vdW is close kin to rev-vdW-DF2, so their agreement shows little. RPBE has no dispersion, so it binds large fragments too weakly, to the slab and to each other. A star marks what is adsorbed. Energies are electronic, with no zero-point energy unless they say so. PET-MAD ran with D3 dispersion. The slab is Ru100, with its lowest 50 atoms held, in a cell of 1.59 nm² by 25 Å, with a dipole correction. Its k-mesh is 2×2 shifted for structures and 3×3 shifted for energies, which are extrapolated from a Gaussian smearing of 0.2 eV. Each energy had a search for lower electronic states. rev-vdW-DF2's also tested for a magnet, and the other methods have spin only where it found one. In a bond or a structure the slab's atoms are marked (s) and the layer's (l), and z is from the slab's highest atom under the layer alone. Atoms count as bonded within 1.22 times the sum of their covalent radii plus 0.1 Å, and hollows of different stacking aren't told apart. Wavenumbers are with the slab held still, so by the reduced mass the stretch of a bond to one of its atoms is too low, by up to about half where that atom is much the lighter. The layer is held still too, so the stretch of a heavy atom's bond to one of its light atoms can be several times too low. The layer's copies are spectators, and whatever the equation names is added to them. Every structure has that same count, which stay whole on the slab but are arranged anew, and its energy is taken against the layer alone, as its own search arranged it, which needn't be the lowest way. What is added can squeeze the spectators into the rest of a small cell, which can cost more than on a wide face at this coverage. Only a metal atom that is added, bare or in a complex, may bond to spectators, and not if one of its ligands is their like. Any other bond to one counts as another species, and so as another step. Whether such a layer would form, or last at a process's temperature, isn't tested here. Each reactant and product is at its lowest found, in a cell of its own with the whole layer. But Ru(C2H5)Cp(CO)2* was sought by landing the free molecule, so a lower form may lie behind a barrier. A path may pass through such a form, and the values still count from the given one.", "the_layer_alone_in_rev-vdW-DF2": {"copies_by_their_bonds": {"C to 3 Ru; H to 1 Ru (×2)": 4, "C to 2 Ru; H to 1 Ru": 1}}, "search": "The learned potential PET-MAD began 64 scans, tried tops in 224 further arrangements of the spectators, and refined the lowest. DFT tried 2 of its lowest paths, and a lower one may exist. Moves between sites, of the spectators too, are taken to be faster than the step.", "known_errors": ["Against 15 barriers of small molecules on Ru, Rh, Ir and NiAl, derived from measurements (three are those of functionals that match molecular beams, one of them RPBE), the mean absolute error was 0.41 eV (46% of the mean size) in rev-vdW-DF2, 0.50 (55%) in r²SCAN+rVV10, 0.35 (39%) in optB88-vdW and 0.16 (18%) in RPBE. On average rev-vdW-DF2 put the 7 from the gas 0.56 eV (77%) too low, the 5 splittings on the surface 0.29 eV (31%) too low and the 3 recombinations 0.28 eV (22%) too high. In rev-vdW-DF2, 29 differences between them of over 0.2 eV (0.87 on average) were 58% off, and 86% had the right sign. So rev-vdW-DF2 missed our pass mark (0.2 eV and 25%, with differences under 50% off and 85% right in sign). RPBE met it. Trends between faces are barely tested. No measured case had a halogen, a precursor or a large ligand, or was on Mo or a silicide.", "In all 26 whole reactions that were checked against tabulated enthalpies (of metal halides, carbonyls and RuO₄), all four methods put the way from the gaseous precursor to the film too far uphill, by a mean 1.6 to 1.9 eV a molecule (47% to 57% of the mean size). Their spread doesn't show this error, and how it's shared among the steps is unknown.", "That check is of clean faces. Among spectators only two values were checked, water's binding among O on Ru and CO's barrier to burning among O on Rh (with 0.44 of a layer, against the measured 0.5), and the mean absolute error was 0.18 eV (20% of the mean size) in rev-vdW-DF2, 0.33 (37%) in r²SCAN+rVV10, 0.18 (21%) in optB88-vdW and 0.27 (30%) in RPBE. These are too few for a pass.", "A lower arrangement may exist. A fragment that is no step's reactant has seldom had such a start.", "Of 161 random states and tops on covered faces, a search twice as long from another seed found one lower by over 0.1 eV for 29 (18%), by 1.12 eV at most, and only a higher one for 25. It found one for 1 of the 2 that had none.", "In 14 random cases with no spin in the narrower cells, VASP's r²SCAN+rVV10 gave the saddles' heights over their two ends within 0.008 eV of this program's on average (1.0% of their mean size), and 0.04 eV at worst."], "outcome": "On the lowest proposed path DFT couldn't converge this step's saddle, so the barrier is only an estimate, which may be too high or too low. The top is no stationary point: DFT relaxed it with its reacting coordinates held where PET-MAD's path was highest, and with springs on any other bond within the adsorbate that was about to part. Its distances from the slab were held too, as a first relaxation slid away from that point or was otherwise unsound. ", "top_above_the_reactants_eV": {"clean": {"r²SCAN+rVV10": 0.6, "optB88-vdW": 0.54, "RPBE": 0.68}}, "top_above_the_free_molecule_eV": {"clean": {"rev-vdW-DF2": -2.25, "r²SCAN+rVV10": -2.71, "optB88-vdW": -2.11, "RPBE": 0.33}}, "in_rev-vdW-DF2": {"apart": {"Ru(C2H5)Cp(CO)2*": "Ru to 3 Ru; C to 3 Ru (×2); O to 1 Ru (×2)"}, "at_the_top": {"bonds_to_the_slab_Å": {"Ru1–Ru(s)": [2.59, 2.67, 3.11], "C11–Ru(s)": [2.37], "C19–Ru(s)": [2.1, 2.11, 2.31], "O20–Ru(s)": [2.16], "C21–Ru(s)": [2.01]}, "own_bonds_Å": {"Ru1–C2": 2.17, "C2–C5": 1.52, "C9–C11": 1.45, "C11–C13": 1.45, "Ru1–C15": 2.15, "C13–C15": 1.43, "Ru1–C17": 2.29, "C9–C17": 1.42, "C15–C17": 1.45, "Ru1–C19": 2.05, "C19–O20": 1.27, "Ru1–C21": 1.99, "C21–O22": 1.22}, "bader_charge_e": -1.11, "bader_charges_e": {"Ru1": 0.62, "C2": -0.12, "C5": 0.04, "C9": -0.08, "C11": -0.13, "C13": -0.07, "C15": -0.12, "C17": -0.12, "C19": 0.33, "O20": -1.07, "C21": 0.6, "O22": -1.13}, "work_function_eV": {"the_layer_alone": 3.94, "with_it": 4.05}, "wavenumbers_cm-1": "68i 42 73 79 96 106 122 147 153 160 171 187 189 202 260 283 312 326 338 361 382 414 460 475 518 538 581 667 676 710 749 774 782 835 842 929 950 961 963 1007 1015 1037 1050 1171 1211 1227 1284 1306 1328 1355 1357 1368 1412 1432 1439 1573 2866 2902 2923 2963 2990 3011 3028 3112 3134 3138", "to_the_nearest_spectators_Å": ["H18–H(l) 2.09", "H14–H(l) 2.15", "O20–H(l) 2.42"]}}, "notes": ["On the clean face, the reactants are still whole on both sides of the saddle, so it only changes how they're bound.", "The two faces' tops are bound in unlike ways, so their difference includes a change of path.", "In RPBE the reactant lies above the free molecule at this structure, so barriers and rates from that state mean little there."], "doubts": ["The barrier to getting through the layer from the gas has no estimate here, and may be what limits this step."], "run_times": ["a search for a fragment's layers with the learned potential PET-MAD (226 atoms): 10,704 s on 16 vCPUs (Intel Xeon).", "anneals by molecular dynamics, and relaxations with a learned potential, and not DFT (135 atoms): 121 s on one shared H100.", "relaxations with a learned potential, and not DFT (135 atoms): 3 s on one shared H100.", "rev-vdW-DF2 relaxation of a slab in our DFT code, 4 runs (135 atoms): 210 to 1,874 s each on 16 vCPUs (AMD EPYC, Intel Xeon).", "rev-vdW-DF2 single point on a slab in our DFT code, with a search for lower electronic states, 3 runs (135 to 157 atoms): 62 to 3,025 s each on 16 vCPUs (AMD EPYC, Intel Xeon).", "a search for a fragment's poses with the learned potential PET-MAD (122 atoms): 853 s on 16 vCPUs (AMD EPYC).", "a search for a step's saddles with the learned potential PET-MAD, 3 runs (122 to 157 atoms): 2,465 to 10,237 s each on 16 vCPUs (AMD EPYC).", "a search for a fragment's poses among spectators with the learned potential PET-MAD (157 atoms): 1,832 s on 16 vCPUs (AMD EPYC).", "rev-vdW-DF2 search for a saddle and its ends in our DFT code, with the learned potential PET-MAD choosing the steps (157 atoms): 8,408 s on 16 vCPUs (Intel Xeon).", "r²SCAN+rVV10 single point on a slab in our DFT code, with a search for lower electronic states, 2 runs (135 to 157 atoms): 513 to 1,338 s each on 16 vCPUs (Intel Xeon).", "optB88-vdW single point on a slab in our DFT code, with a search for lower electronic states, 2 runs (135 to 157 atoms): 190 to 352 s each on 16 vCPUs (Intel Xeon).", "RPBE single point on a slab in our DFT code, with a search for lower electronic states, 2 runs (135 to 157 atoms): 105 to 129 s each on 16 vCPUs (AMD EPYC, Intel Xeon).", "rev-vdW-DF2 relaxation of a held top in our DFT code, with the learned potential PET-MAD choosing the steps (157 atoms): 370 s on 16 vCPUs (Intel Xeon).", "rev-vdW-DF2 force constants of an adsorbate by finite differences in our DFT code, 4 runs (157 atoms): 1,351 to 2,550 s each on 16 vCPUs (AMD EPYC, Intel Xeon)."]}